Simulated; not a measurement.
{"formula": "CuIrTeO6", "space_group": "P-31c", "property": "band gap", "method": {"name": "HSE06, without phonons or spin–orbit coupling", "program": "dft", "known_error": "In our tests on 44 magnetic insulators of 3d metals, HSE06 missed the measured gap, mostly an edge of absorption, by 0.7 eV on average, and was usually too wide."}, "notes": ["The least direct gap is taken within one spin.", "HSE06's band edges were sought on its k-mesh, at points where the ground state's bands lie at or near their edges, and where its own levels pointed to a narrower gap. So a place that symmetry doesn't fix is usually taken from those bands, and is only rough.", "HSE06 with spin–orbit coupling isn't set up here for magnets.", "Spin–orbit coupling, which is left out, may change this gap.", "An atomic sphere holds only a third to three quarters of a 4d or 5d ion's spin.", "Coordinates of k are in the reciprocal axes of the conventional cell.", "The remaining notes are on the crystal's structure and ground state.", "r²SCAN binds monovalent Cu in oxides too weakly against divalent Cu and the metal, by about 0.1 eV for each Cu atom in our test against measurement. So it makes Cu₂O unstable against CuO and Cu, though the real one is stable.", "Without a U, r²SCAN can turn an insulating oxide or halide with moments into a metal.", "The magnetic orders were compared without spin–orbit coupling, which is strong on Ir, and can change which is lowest.", "r²SCAN can give a metal moments that are too large, or that the real one lacks, and can choose the wrong order."], "caution": "Some of these results are doubtful; see the notes after them.", "structure": {"cell": {"a": 5.143, "c": 8.776}, "sites": [["Cu", "2b", 0, 0, 0], ["Ir", "2c", "1/3", "2/3", 0.25], ["Te", "2d", "2/3", "1/3", 0.25], ["O", "12i", -0.0034, 0.3481, 0.1308]], "relaxed_in": "r²SCAN", "starting_structure": "a calculated one from the Alexandria database"}, "values": {"band_gap_eV": 0.29, "gap_type": "indirect", "valence_top_at": "near k = (0.4, 0, 0)", "conduction_bottom_at": "Γ", "least_direct_gap_eV": 0.44, "least_direct_gap_at": "Γ", "band_gap_with_spin_orbit_eV": null, "sizes_of_the_largest_moments_within_atomic_spheres_μB": {"Cu": 0.81, "Ir": 0.52}}, "ground_state": {"method": "r²SCAN", "program": "dft", "energy_above_hull_meV_per_atom": 93, "band_gap_eV": 0.0, "band_gap_with_spin_orbit_eV": 0.0, "magnetic_order": "ferromagnetic", "kind_of_order_is_decided_in_this_method": false}, "notes_on_the_results": {"notes": ["Both edges belong to the minority spin.", "HSE06's state is the lower of two that were found with the d or f orbitals filled differently, by 61 meV per atom.", "HSE06 can hold up moments and open a false gap in a compound of a 4d or 5d metal that is really a metal, as many ruthenates and molybdates are.", "The remaining notes are on the crystal's structure and ground state.", "The magnetic order is undecided, since the lowest states are too close to rank with confidence.", "The Cu and Ir ions lie on a symmetry axis and, by a rough count from the net moment, may have their d level partly filled, and no run started from a Jahn–Teller distortion that alternates from ion to ion. So r²SCAN could have missed a gap that needs such a distortion, or an order of the orbitals or charges.", "Spin–orbit coupling takes the ground state's density of states at the Fermi level from 0.38 to 0.46 per eV per atom."]}, "run_times": {"this_property": ["HSE06 single point with band energies, with its SCF unconverged (18 atoms, 75 k-points, bands at 12 k-points, spin-polarised): 92 s on 16 vCPUs (Intel Xeon).", "HSE06 single point with band energies, 3 runs (18 atoms, 75 k-points, spin-polarised): from 7.3 min (bands at 9 k-points) to 22 min (bands at 12 k-points) on 16 vCPUs, summing to 42 min.", "PBEsol+U single point, 9 runs (18 atoms, 18 k-points, spin-polarised): 6 s to 1.9 min each on 4 vCPUs (AMD EPYC), summing to 5.4 min.", "PBEsol+U search for the lowest filling of the orbitals (18 atoms, 18 k-points, spin-polarised, light settings): 3.5 min on 4 vCPUs (AMD EPYC).", "Together these used 12 vCPU-hours."]}}